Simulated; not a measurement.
{"formula": "Tl3Cu2CrF9", "space_group": "C2/m", "property": "magnetic ground state among collinear orders", "method": {"name": "r²SCAN+U (U = 1 eV on Cr)", "program": "dft", "known_error": "On oxides and halides with a U in our tests, it told rightly whether a magnet has a net moment or is an antiferromagnet in 158 of 184, missed measured ordered moments by 0.3 μB on average, and gave an order to 10 of 11 that really have none. Its competing phases and elements may have used any of our builds. Put on one zero, their energies agreed within 0.13 meV per atom in nine of ten, but about one magnetic run in fifty ended in another state."}, "notes": ["The moments are spins alone, and a site's is that within a sphere whose radius is about 0.4 of its atom's shortest bond.", "A label such as F2 counts that element's sites, in the structure's order.", "The values with spin–orbit coupling rest on a further run, with no atom moved and the spins started along c. All the others leave it out."], "caution": "Some of these results are doubtful; see the notes after them.", "values": {"magnetic_order": "ferromagnetic", "kind_of_order_is_decided_in_this_method": false, "net_moment_μB_per_formula_unit": 4.0, "magnetisation_T": 0.21, "site_moments_μB": {"Cu": 0.42, "Cr": 2.42, "F2": 0.05}, "spin_polarisation_at_fermi_level_percent": -100, "whole_band_gap_of_the_insulating_spin_eV": 2.21, "with_spin_orbit": {"sizes_of_spin_moments_μB": {"Cu": 0.41, "Cr": 2.42}, "net_spin_moment_μB_per_formula_unit": 3.99}, "without_it_on_the_same_k_points": {"sizes_of_spin_moments_μB": {"Cu": 0.41, "Cr": 2.42}, "net_spin_moment_μB_per_formula_unit": 4.0}, "list_of_orders": [{"order": "spins opposed in none of the Cu–Cu pairs at 3.99 Å, none of the Cr–Cu pairs at 4.00 Å and all of the Cu–Cu pairs at 4.39 Å", "energy_meV_per_magnetic_atom": -0.4}, {"order": "parallel spins", "energy_meV_per_magnetic_atom": 0}, {"order": "spins opposed in none of the Cu–Cu pairs at 3.99 Å, half of the Cr–Cu pairs at 4.00 Å and none of the Cu–Cu pairs at 4.39 Å", "energy_meV_per_magnetic_atom": 2.2}, {"order": "Cr opposed to Cu (spins opposed in none of the Cu–Cu pairs at 3.99 Å, all of the Cr–Cu pairs at 4.00 Å and none of the Cu–Cu pairs at 4.39 Å)", "energy_meV_per_magnetic_atom": 2.8}, {"order": "spins opposed in all of the Cu–Cu pairs at 3.99 Å, all of the Cr–Cu pairs at 4.00 Å and all of the Cu–Cu pairs at 4.39 Å", "energy_meV_per_magnetic_atom": 51}]}, "structure": {"cell": {"a": 10.761, "b": 5.632, "c": 7.281, "beta": 97.3}, "sites": [["Tl", "2a", 0, 0, 0], ["Tl", "4i", 0.3311, 0, 0.6841], ["Cu", "4i", 0.3397, 0, 0.1593], ["Cr", "2c", 0, 0, 0.5], ["F", "2b", 0, 0.5, 0], ["F", "4e", 0.25, 0.25, 0], ["F", "4i", 0.1382, 0, 0.3587], ["F", "8j", 0.0821, 0.2438, 0.6597]], "relaxed_in": "r²SCAN+U (U = 1 eV on Cr)", "starting_structure": "a calculated one from the Alexandria database"}, "ground_state": {"method": "r²SCAN+U", "program": "dft", "energy_above_hull_meV_per_atom": 26}, "notes_on_the_results": {"notes": ["By their coarse meshes of k-points, the list's energies can be several meV off.", "The polarisation is averaged over about 0.1 eV, and is negative since it favours the minority spin.", "The crystal's relaxation began in space group P-3m1 with 15 atoms in the primitive cell, and didn't keep that symmetry.", "The magnetic order is undecided, since the lowest states are too close to rank with confidence. One of them has opposed spins and no net moment, and the values are for another. The pairs that F bridges at over 140° are Cu–F–Cu at 3.99 Å (180°) and 4.39 Å (180°); and Cr–F–Cu at 4.00 Å (176°).", "No state is clearly lower than this one, of those found from 17 collinear starts. The list's distances and energies, per Cu or Cr atom, are from rougher runs with fewer k-points, on the structure relaxed from parallel spins. With the full k-points, and relaxed only where that promised a gain, the best other state lies 0.3 meV per Cu or Cr atom lower. That is so slight that parallel spins are shown by convention. The list leaves out further states, from +3.7 up.", "The electrons with a U may settle in several states, and this is the lowest that a search found in this cell.", "It is a half-metal, with its gap in the majority spin.", "The crystal comes out as a metal with its U, which suits insulators: a U favours moments, and an order of charges or orbitals that would open a gap can be missed."]}}